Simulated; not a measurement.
{"formula": "CaNi(AsO4)(OH)", "space_group": "P2_12_12_1", "property": "refractive index and optical absorption", "method": {"name": "r²SCAN+U by independent particles, moved to HSE06's gap, without excitons, local fields, phonons or spin–orbit coupling", "program": "dft", "known_error": "We have no test on magnets, and in our tests on 54 other crystals with direct gaps over 1.2 eV, it missed the refractive index measured below the gap by 3% on average."}, "notes": ["In a magnet one shift for all transitions is crude, and those within an ion's own shell, which colour many such crystals, are missing.", "The onsets share the error of HSE06's gap. In our tests on 44 magnetic insulators of 3d metals, HSE06 missed the measured gap, mostly an edge of absorption, by 0.7 eV on average, and was usually too wide.", "The remaining notes are on the crystal's structure and ground state.", "In our tests on oxides of divalent Mn or Ni, the gap in r²SCAN with a U was mostly too narrow, by up to 1.8 eV.", "r²SCAN+U can choose the wrong magnetic order, or give one to a crystal that really has none."], "values": {"refractive_index_at_long_wavelengths": 1.8, "electronic_permittivity": 3.23, "refractive_index_at_589_nm": 1.82, "refractive_index_at_589_nm_by_polarisation": {"along a": 1.82, "along b": 1.81, "along c": 1.84}, "birefringence_at_long_wavelengths": 0.027, "birefringence_at_589_nm": 0.029, "abbe_number": 47, "onset_of_direct_absorption_at_1_per_μm_eV": 5.0, "onset_above_band_gap_eV": 0.73, "onset_of_direct_absorption_at_10_per_μm_eV": 6.05, "direct_absorption_at_589_nm_per_μm": 0, "efficiency_of_an_ideal_solar_cell_0.5_μm_thick_by_direct_absorption_percent": 0.0}, "measured": ["Measured: refractive index 1.77 (nickelaustinite, at 589 nm, least principal value, natural, contains some Cu, Zn, Fe, Mg, Co)."], "structure": {"cell": {"a": 5.914, "b": 7.431, "c": 8.917}, "sites": [["Ca", "4a", 0.0252, 0.1307, 0.1705], ["Ni", "4a", 0.2444, 0.2576, 0.504], ["H", "4a", 0.0134, 0.9894, 0.4794], ["As", "4a", 0.0168, 0.6174, 0.6823], ["O", "4a", 0.0029, 0.1025, 0.4246], ["O", "4a", 0.0102, 0.938, 0.937], ["O", "4a", 0.0891, 0.7861, 0.5645], ["O", "4a", 0.2322, 0.1461, 0.726], ["O", "4a", 0.2435, 0.6022, 0.7984]], "relaxed_in": "r²SCAN+U (U = 2.4 eV on Ni)", "starting_structure": "a calculated one from the Materials Project"}, "ground_state": {"method": "r²SCAN+U", "program": "dft", "energy_above_hull_meV_per_atom": 0, "magnetic_order": "antiferromagnetic"}, "notes_on_the_results": {"notes": ["Every transition is moved up by 1.13 eV, which makes the least direct gap 4.27 eV, as in HSE06. That is also its band gap, to within 0.02 eV.", "The transition across r²SCAN+U's least direct gap, at Γ, is forbidden or nearly so: its Kane energy 2|p|²/m is under 0.01 eV. The first transition at that point whose mean Kane energy is 1 eV or more lies 1.79 eV higher.", "Direct absorption that is under 1 per μm, but can still matter in a thick piece, begins at the least direct gap of 4.27 eV.", "Some polarisation reaches 1 per μm at 4.77 eV, and at 5.03 eV all of them do, a spread of 0.26 eV. By axis, it is first reached at 4.77 eV along a, 5.03 eV along b and 5.01 eV along c. In between, the strongest absorption falls back to 1.4 per μm, at 4.99 eV.", "Up to 11 eV, the mean ε₂, smoothed by 0.1 eV, has a peak of 2.2 at 7.6 eV."]}, "run_times": {"this_property": ["HSE06 single point with band energies (36 atoms, 16 k-points, bands at 2 k-points, spin-polarised): 2.0 min on 16 vCPUs (AMD EPYC).", "r²SCAN+U single point with independent-particle optics (36 atoms, 120 k-points, 60-point k-mesh for the optics, 280 bands, k·p interpolation between the k-points, spin-polarised): 3.0 min on 16 vCPUs (AMD EPYC).", "r²SCAN+U single point with independent-particle optics (36 atoms, 120 k-points, 1 k-point for the optics, 92 empty bands, spin-polarised): 4.3 min on 16 vCPUs (AMD EPYC).", "Together these used 2.5 vCPU-hours."]}}